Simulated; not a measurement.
{"formula": "YCI", "space_group": "C2/m", "property": "plasma frequency and Fermi velocity", "method": {"name": "r²SCAN+rVV10", "program": "The DFT code and BoltzTraP2 26.3.1", "known_error": "In our tests on 28 metals, its plasma frequencies missed the measured ones by 13% in the median and were mostly too high, most of all in the magnets Fe and FeSn, at 1.7 and 2.6 times the measured."}, "notes": ["BoltzTraP2 interpolated the bands from 1067 irreducible k-points. The sums over the Fermi surface are at 300 K, without spin–orbit coupling. The plasma frequency is Drude's, unscreened. All electrons are taken to have one mean free path λ, which isn't calculated. Correlations that make electrons heavier are left out."], "values": {"plasma_frequency_eV": 2.88, "rms_fermi_velocity_1e5_m_per_s": 4.82, "resistivity_times_mean_free_path_1e-16_ohm_m2": 34.5, "lowest_plasma_frequency_eV": 0.58, "highest_plasma_frequency_eV": 4.18, "resistivity_times_mean_free_path_along_best_axis_1e-16_ohm_m2": 18.0, "resistivity_times_mean_free_path_along_worst_axis_1e-16_ohm_m2": 342}, "structure": {"cell": {"a": 7.242, "b": 3.893, "c": 10.47, "beta": 93.72}, "sites": [["Y", "4i", 0.145, 0, 0.1321], ["C", "4i", 0.4233, 0, 0.031], ["I", "4i", 0.1739, 0, 0.6675]], "relaxed_in": "r²SCAN+rVV10", "starting_structure": "a measured one from the Crystallography Open Database"}, "ground_state": {"method": "r²SCAN+rVV10", "program": "dft", "energy_above_hull_meV_per_atom": 0, "magnetic_order": "none"}, "notes_on_the_results": {"notes": ["The plasma frequency is 4.18 eV along a, 2.65 along b and 0.58 normal to the ab plane, with a root mean square of 2.88. On their own k-mesh, these sums have 0.34 states per eV and atom at the Fermi level.", "The resistivity times λ is 18.0 × 10⁻¹⁶ Ω m² along a, 35.2 along b and 342 normal to the ab plane, with a harmonic mean of 34.5."]}, "run_times": {"this_property": ["r²SCAN+rVV10 single point with band energies, 5 runs (6 atoms, 300 k-points): from 8 s (bands at 148 k-points) to 15 s (bands at 1,067 k-points) on 16 vCPUs (AMD EPYC), summing to 52 s.", "BoltzTraP2, band interpolation and Boltzmann transport, 3 runs (6 atoms, 2 bands): from 3 s (148 irreducible k-points) to 7 s (1,067 irreducible k-points) on 4 vCPUs (Intel Xeon), summing to 13 s.", "Together these used 15 vCPU-minutes."]}}